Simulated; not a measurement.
{"formula": "ZrPd5Ge", "space_group": "P4/mmm", "property": "electric field gradients and quadrupole couplings", "method": {"name": "r²SCAN", "program": "our DFT code", "known_error": "In our tests on 74 crystals, 83 quadrupole couplings of various elements lay typically 10% from the measured ones, and within 25% four times in five, though small ones can be far off."}, "notes": ["The gradients are for atoms at rest. Vzz is the tensor's principal value of largest size. A coupling is the size of eQVzz/h, for the isotope's tabulated quadrupole moment Q (Stone, IAEA, INDC(NDS)-0833, 2021). A site's number counts its element's sites in the structure's order."], "caution": "Some of these results are doubtful; see the notes after them.", "structure": {"cell": {"a": 4.023, "c": 6.977}, "sites": [["Zr", "1a", 0, 0, 0], ["Pd", "1c", 0.5, 0.5, 0], ["Pd", "4i", 0, 0.5, 0.2834], ["Ge", "1d", 0.5, 0.5, 0.5]], "relaxed_in": "r²SCAN", "starting_structure": "a calculated one from the Alexandria database"}, "values": {"sites": {"Zr": {"Vzz_1e21_V_per_m2": 0.01}, "Pd1": {"Vzz_1e21_V_per_m2": -8.0, "asymmetry": 0.0, "isotope": "105Pd", "quadrupole_coupling_size_MHz": 128, "highest_NQR_line_MHz": 38.3}, "Pd2": {"Vzz_1e21_V_per_m2": -4.07, "asymmetry": 0.14, "isotope": "105Pd", "quadrupole_coupling_size_MHz": 65.0, "highest_NQR_line_MHz": 19.4}, "Ge": {"Vzz_1e21_V_per_m2": 1.63, "asymmetry": 0.0, "Vzz_axis": "along c", "isotope": "73Ge", "quadrupole_coupling_size_MHz": 7.72, "highest_NQR_line_MHz": 1.29}}}, "ground_state": {"method": "r²SCAN", "program": "our DFT code", "energy_above_hull_meV_per_atom": 0, "magnetic_order": "none"}, "notes_on_the_results": {"notes": ["At Ge, a coarser mesh of k-points changes the gradient by 5%.", "By Löwdin's projections, Ge's p orbital along the axis of Vzz holds 0.97 electrons, and the two across it 1.00 each on average. These counts move charge from anions to cations, so they compare only between sites with like neighbours, and to about 0.03 electron. In our tests an imbalance of under 0.2 electron followed the gradient poorly.", "The gradient at Pd1 and Pd2 is what is left of large parts that cancel. In our repeats of gradients over 0.3 × 10²¹ V/m² that passed our other checks, our DFT code's and VASP's sizes differed by over a quarter at 3 of 36 sites of Pd and 12 of 55 of Pt.", "At Zr, Pd1 and Pd2, a coarser mesh of k-points may change the gradient by up to a quarter, or by 0.04 × 10²¹ V/m² where it is small.", "At Zr the asymmetry comes out as 0.00, and 91Zr's coupling and highest NQR line as 0.05 and 0.015 MHz. Only Vzz is given as a value, and it shows only that the gradient is near zero, since in a metal so small a one may be mostly the k-mesh's noise."]}, "run_times": {"this_property": ["Our DFT code, r²SCAN single point with electric field gradients (7 atoms, 3,468 k-points): 17 s on 16 vCPUs (AMD EPYC).", "Our DFT code, r²SCAN single point with electric field gradients (7 atoms, 1,690 k-points): 25 s on 4 vCPUs (AMD EPYC).", "Our DFT code, r²SCAN single point (7 atoms, 720 k-points): 19 s on 4 vCPUs (AMD EPYC).", "Together these used 7.5 vCPU-minutes."]}}